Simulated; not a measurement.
{"material": "amorphous B₆₆C₃₄ at 2.895 g/cm³", "family": "covalent amorphous films", "design": {"base": "B", "second": "C", "second_percent": 34, "third": null, "third_percent": 0, "fourth": null, "fourth_percent": 0, "packing": 105}, "nominal_atomic_percent": {"B": 66.0, "C": 34.0}, "method": "One cell of this glass, which learned potentials quenched from the melt and DFT then relaxed. One cell's values scatter about the glass's. Springs hindered gas molecules from forming while it was hot, and where there is Si they also hinder any O from bonding to C or H. The density is an input. So fast a quench leaves far more dangling bonds than a real film has, and the composition may really crystallise or unmix. VASP then calculated the cells in r²SCAN+rVV10 at one k-point, without spin. A cell counts as relaxed if no force is over 0.15 eV/Å. A learned potential proposes how the ions follow a strain or a field, and directions in which it slides are pinned. That can leave one cell's modulus a fifth too high. The moduli are Voigt's averages, an upper bound. Neighbours are counted within 0.4 Å of the sum of their covalent radii but not across four-membered rings, and their means are over the atoms other than hydrogen. The mean bond length averages each kind of bond's median, and leaves out bonds to hydrogen. The formation energy is from the elements' crystals and molecules, whose runs had their own cutoff and k-meshes, with no correction. The electrons' responses are plain r²SCAN's. The spectrum is of independent electrons on a finer mesh, with the empty bands raised by HSE06's shift. The index is at 633 nm, from ε∞ in a finite field, with that spectrum's dispersion. A defect's absorption can pull a cell's index below √ε∞.", "check_against_measurements": {"summary": "Against measurements on deposited films, at their measured densities, this method's mean error, and its root-mean-square error in a change, were: Young's modulus 15% high and 31% (9 cases, and 4 with no value); index 31% high and 76% (10 cases, and 7 with no value); dielectric constant κ 4% low and 23% (13 cases, and 1 with no value). Over amorphous materials of all sorts, they were 1% high and 2% for 50 bond lengths, and 1% high and 13% for 53 coordination numbers. The index did no better than predicting no change. No formation energy or thermal conductivity was compared.", "properties": {"Young's modulus": {"bar": "missed, with an error in a change of 31%, against a bar of 22% and 143% for predicting no change", "least_change_taken_as_resolved": "37%"}, "dielectric constant κ": {"bar": "missed, with an error in a change of 23%, against a bar of 15% and 40% for predicting no change", "least_change_taken_as_resolved": "27%"}, "mean bond length": {"bar": "missed, with an error in a change of 2.7% among films, against a bar of 2% and 22% for predicting no change", "least_change_taken_as_resolved": "4%"}, "mean coordination number": {"bar": "missed, with an error in a change of 13% (15% among films), against a bar of 10% and 69% for predicting no change", "least_change_taken_as_resolved": "17%"}}, "failed": {"refractive index": "an error in a change of 76%, against a bar of 3.5% and 18% for predicting no change"}}, "atoms_in_the_cell": {"B": 66, "C": 34}, "density_g_per_cm3": 2.895, "youngs_modulus_gpa": 507.886, "mean_coordination": 5.22, "mean_bond_length_angstrom": 1.672, "formation_energy_ev_per_atom": 0.381, "pressure_gpa": 25.72, "bulk_modulus_gpa": 328.319, "shear_modulus_gpa": 204.434, "hse06_gap_between_levels_at_gamma_ev": 0.695, "failures": ["It gave no response to a field. Its Born charges missed their sum rule by over 0.1 e an atom, as a stalled run's can, and it is left out."], "structure_from_the_learned_potential": {"cubic_cell_side_angstrom": 8.633, "positions_angstrom": {"B": [[1.66, 3.405, 7.75], [4.7, 5.428, 2.756], [3.314, 7.386, 4.193], [8.571, 6.897, 4.085], [0.813, 1.899, 1.916], [6.555, 7.8, 2.464], [8.547, 6.03, 2.468], [7.944, 1.126, 1.694], [1.923, 8.597, 6.562], [3.174, 4.661, 0.815], [6.291, 6.048, 0.522], [0.081, 6.08, 7.674], [7.362, 4.885, 1.65], [6.345, 6.074, 2.517], [4.424, 0.919, 8.413], [0.402, 4.284, 3.158], [0.493, 4.062, 0.517], [4.962, 2.94, 8.237], [0.181, 2.683, 5.485], [1.719, 0.976, 3.069], [2.346, 7.912, 8.205], [5.43, 1.489, 2.011], [0.841, 0.175, 7.926], [1.807, 2.585, 5.476], [2.706, 7.39, 2.586], [0.743, 8.014, 5.142], [2.371, 1.266, 1.244], [6.871, 3.698, 3.714], [3.841, 2.076, 7.335], [7.584, 5.006, 8.554], [6.099, 1.787, 0.179], [3.578, 6.221, 1.666], [2.753, 1.27, 6.097], [5.006, 8.57, 2.514], [5.213, 7.156, 4.823], [7.926, 2.002, 4.183], [5.133, 3.935, 1.936], [2.248, 4.278, 3.317], [4.705, 5.545, 8.605], [3.417, 3.787, 5.761], [0.795, 7.321, 0.129], [5.189, 6.922, 1.547], [1.866, 6.234, 8.313], [4.123, 2.626, 3.958], [5.225, 2.626, 6.517], [8.16, 4.305, 5.902], [6.889, 7.83, 0.258], [5.385, 1.904, 5.024], [4.389, 6.096, 7.079], [1.929, 5.164, 7.007], [2.773, 6.01, 4.965], [1.224, 5.649, 3.635], [7.857, 1.281, 5.862], [6.004, 0.264, 8.136], [4.543, 1.039, 6.263], [8.196, 7.737, 7.576], [6.958, 4.096, 7.288], [6.184, 8.477, 4.026], [6.913, 6.891, 3.88], [2.782, 6.747, 6.903], [2.625, 1.671, 4.27], [3.011, 5.907, 3.27], [0.766, 1.486, 0.288], [7.988, 2.703, 7.024], [6.319, 6.217, 6.679], [1.006, 6.282, 5.205]], "C": [[7.19, 6.552, 7.923], [5.27, 8.54, 6.937], [1.922, 4.714, 8.532], [4.518, 8.41, 4.048], [0.356, 2.78, 8.195], [6.405, 2.651, 7.475], [3.309, 5.296, 6.206], [4.94, 3.444, 5.171], [2.221, 7.427, 5.446], [0.297, 7.405, 1.586], [5.933, 4.511, 4.768], [2.458, 3.681, 1.921], [0.612, 8.511, 3.662], [3.155, 2.469, 1.833], [8.25, 3.61, 4.343], [2.671, 3.284, 4.369], [0.97, 3.476, 1.938], [4.615, 4.125, 0.436], [5.235, 7.215, 6.339], [2.647, 2.786, 6.781], [1.344, 7.99, 2.485], [6.693, 1.18, 4.713], [6.645, 4.914, 6.005], [6.77, 2.117, 1.584], [5.618, 5.793, 4.015], [3.29, 0.11, 0.524], [4.05, 1.024, 4.739], [0.057, 0.038, 6.411], [3.835, 7.858, 1.58], [6.679, 3.534, 2.167], [7.685, 8.23, 1.505], [4.416, 2.533, 2.441], [0.084, 1.183, 3.176], [0.557, 5.372, 6.362]]}}, "structure_relaxed_by_dft": {"cubic_cell_side_angstrom": 8.633, "positions_angstrom": {"B": [[1.742, 3.401, 7.741], [4.607, 5.387, 2.853], [3.251, 7.421, 4.167], [8.604, 6.913, 3.985], [0.762, 1.933, 1.865], [6.473, 7.741, 2.344], [8.588, 6.122, 2.45], [7.892, 1.131, 1.615], [1.947, 8.603, 6.558], [3.252, 4.71, 0.826], [6.149, 4.803, 1.148], [0.076, 6.015, 7.714], [7.657, 4.881, 1.748], [6.228, 6.063, 2.454], [4.351, 0.768, 8.248], [0.468, 4.254, 3.179], [0.551, 4.135, 0.43], [5.182, 3.202, 8.13], [0.17, 2.679, 5.474], [1.704, 0.994, 3.059], [2.339, 7.894, 8.165], [5.421, 1.491, 2.132], [0.814, 0.156, 7.866], [1.788, 2.601, 5.473], [2.702, 7.41, 2.553], [0.72, 8.039, 5.126], [2.325, 1.2, 1.295], [6.87, 3.761, 3.726], [3.991, 2.211, 7.494], [7.586, 5.017, 8.63], [6.112, 1.78, 0.145], [3.667, 6.275, 1.64], [2.706, 1.279, 6.005], [4.952, 8.625, 2.561], [5.273, 7.151, 4.83], [7.918, 2.014, 4.158], [5.011, 3.938, 2.105], [2.301, 4.298, 3.292], [4.58, 5.82, 0.099], [3.465, 3.809, 5.757], [0.767, 7.326, 0.093], [5.191, 6.992, 1.323], [1.795, 6.245, 8.208], [4.106, 2.643, 4.011], [5.304, 2.633, 6.539], [8.144, 4.298, 5.897], [6.74, 7.673, 0.366], [5.383, 1.894, 5.037], [4.382, 6.177, 7.103], [1.97, 5.161, 6.964], [2.756, 6.034, 4.952], [1.286, 5.656, 3.635], [7.843, 1.279, 5.799], [5.975, 0.22, 8.228], [4.552, 1.05, 6.398], [8.127, 7.728, 7.51], [6.961, 4.091, 7.347], [6.201, 8.444, 3.981], [6.934, 6.868, 3.782], [2.705, 6.79, 6.85], [2.595, 1.678, 4.29], [3.022, 5.956, 3.275], [0.716, 1.455, 0.252], [8.036, 2.716, 7.011], [6.378, 6.206, 6.734], [0.944, 6.269, 5.193]], "C": [[7.212, 6.534, 7.976], [5.298, 8.52, 6.974], [2.01, 4.749, 8.501], [4.473, 8.417, 4.107], [0.426, 2.779, 8.17], [6.509, 2.58, 7.452], [3.341, 5.359, 6.208], [4.949, 3.462, 5.21], [2.158, 7.435, 5.423], [0.308, 7.437, 1.555], [5.942, 4.505, 4.766], [2.469, 3.67, 1.859], [0.596, 8.545, 3.639], [3.125, 2.43, 1.846], [8.247, 3.627, 4.313], [2.663, 3.325, 4.386], [0.955, 3.495, 1.87], [4.802, 4.292, 0.453], [5.286, 7.204, 6.337], [2.743, 2.77, 6.785], [1.37, 8.076, 2.435], [6.673, 1.166, 4.672], [6.688, 4.942, 6.003], [6.68, 2.133, 1.58], [5.592, 5.8, 4.021], [3.236, 0.105, 0.501], [4.024, 1.03, 4.831], [8.614, 0.038, 6.387], [3.846, 7.928, 1.611], [6.688, 3.564, 2.165], [7.688, 8.247, 1.482], [4.404, 2.559, 2.474], [0.057, 1.204, 3.15], [0.552, 5.347, 6.359]]}}, "run_times": ["melt and quenches on learned NEPs in LAMMPS, and an anneal on PET-MAD-S 1.6, 6 runs (100 atoms): 6,248 to 6,517 s each on 4 vCPUs (AMD EPYC).", "r²SCAN+rVV10 relaxation in VASP, 6 runs (100 atoms): 391 to 756 s each on 16 vCPUs (AMD EPYC).", "r²SCAN response to a field in VASP, with no result, 2 runs: 2,272 to 2,503 s each on 16 vCPUs (AMD EPYC).", "r²SCAN+rVV10 elastic constants in VASP, with no result, 2 runs: 192 to 501 s each on 16 vCPUs (AMD EPYC, Intel Xeon).", "HSE06 levels in VASP, 4 runs (100 atoms): 36 to 59 s each on 16 vCPUs (AMD EPYC, Intel Xeon).", "r²SCAN optical spectrum in VASP, 4 runs (100 atoms): 142 to 250 s each on 16 vCPUs (AMD EPYC).", "r²SCAN response to a field in VASP, 2 runs (100 atoms): 717 to 2,289 s each on 16 vCPUs (AMD EPYC).", "r²SCAN+rVV10 force constants in VASP (100 atoms): 550 s on 16 vCPUs (AMD EPYC).", "a step, with no result: 5,217 s on 16 vCPUs (AMD EPYC).", "r²SCAN+rVV10 elastic constants in VASP, 4 runs (100 atoms): 821 to 1,207 s each on 16 vCPUs (AMD EPYC)."]}